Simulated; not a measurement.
{"what": "Modifying a surface, as before an etch: added F, on bare Si₀.₅Ge₀.₅(100), with buckled dimers (p(2×2))", "coverage": "6 F atoms in the cell, which is 4.9 per nm², or 3/4 for each (1×1) cell of the unreconstructed face", "series": "The coverage changes, through 2, 4, 6, 8, 10, 12, 16 and 20 in the cell.", "method": "Plane-wave PAW DFT in our DFT code, with a smooth cutoff centred on 570 eV, a Γ-centred 3×3 mesh, a dipole correction, and Gaussian smearing of 0.02 eV, extrapolated to zero. Slabs and gases were relaxed in r²SCAN+rVV10. RPBE, rev-vdW-DF2 and HSE06 are single points on the r²SCAN+rVV10 structures and lattice, and of those only rev-vdW-DF2 has dispersion. The cell keeps the untreated lattice, so a modified layer can be strained. Energies have no zero-point, thermal or spin–orbit terms, and none is a barrier. Each slab's energy had a search for lower electronic states, spin-polarised ones included (a lighter one in HSE06). Each gas is the lowest of a few shapes, in each functional's own lowest spin, which needn't be the measured ground state.", "starting_surface": "Ge₂₈H₁₆Si₂₈, over 122.5 Å². The slab was cut from the bulk crystal, with 7 atomic layers and an H-capped back. The lowest 2 layers and their H are held. The alloy is one random arrangement, with each layer half Ge and every dimer Si–Ge, whereas Ge gathers at a real face.", "search": "Basin hopping with short anneals, on the learned potentials PET-MAD-XS and PET-MAD-S (1.6), which have no spin, tried 4,472 structures, with the added atoms on the surface, in its bonds and beneath it. From the lowest, 400 more were tried on another learned potential. The lowest structures at a neighbouring coverage (after a further search) and with other added elements were also tried here, first on a learned potential. The structure shown was missed by this coverage's own search, and found by a further search from a neighbouring coverage's lowest. The surface's own atoms could move, but none was added or lost. A structure didn't count if a molecule had come off, if two like added atoms had bonded, if one lay among the held atoms, or if it stood over 6 Å above the starting top. In a rebuilt layer Si and Ge could change places, so its mean, and its step from a plain overlayer, can include that gain. DFT calculated 25 of them and relaxed 16, with PET-MAD-S choosing the optimiser's steps. The lowest in this cell needn't be the real surface's form, nor one that it can reach.", "known_errors": "This kind's check against measurements passed for structures, and missed for energies and levels. In r²SCAN+rVV10, 25 bond lengths of adatoms on metals, Si and Ge were off by a mean 1.3% (0.03 Å), and the commonest site was right in all 30 layers, though for I on Ni(100) the lowest structure was a rebuilt one, and not the measured overlayer. It overbound H, O, Cl and I on metals by a mean 12% of the bond to the free atom (0.41 eV in 14 cases, against a mark of 8%), and by 28% in the four with a halogen. On those 14, rev-vdW-DF2 erred by 12% and RPBE by 5%. They take the lowest calculated coverage, which can be below the measured one. In r²SCAN+rVV10, eight changes of a work function, ionisation energy or electron affinity were off by a mean 38% (0.51 eV, against a mark of 25%), and 11 of 12 measured signs were right. The largest error was 87% (2.6 eV), for O on diamond, where the search found a rebuilt layer that the real surface needn't have. No binding energy was checked on a semiconductor. Against nine measured enthalpies of reactions among main-group gases, the bare electronic energies were off by a mean 2% (0.16 eV) in r²SCAN+rVV10, 8% in RPBE, 5% in rev-vdW-DF2 and 2% in HSE06. Against four of tungsten's fluorides, which also lack spin–orbit coupling, r²SCAN+rVV10 overbound by a mean 7% (0.9 eV). Removal energies haven't been checked against measurements, and aren't etch rates. They can jump by several eV between coverages, with how well the hole heals. Of about 1,600 whose remaining atoms another calculation also reached, a fifth were over 10% lower with the rest in its lowest known form. RPBE's removal energies can be far below the others'. In one test each on Si, TiN and HfO₂, relaxing the slabs in RPBE at its own volume raised them by 1, 5 and 19% (up to 0.65 eV), which closed under a fifth of that difference. A second search, twice as hard and from another seed, ended over 0.05 eV a cell above or below the first in 3 of 78 plain overlayers, and in 33 of 76 rebuilt layers. Those 33 differed by a median 3% of the mean reaction energy (0.04 eV), and four by over 10%. On the same structures and one k-point, VASP differed from our DFT code by a mean 0.7% in both 173 reaction energies (0.01 eV) and 100 removal energies (0.03 eV). Lower structures can still have been missed. A rebuilt layer's shift of levels depends on the structure that its search ended in, which all the methods share. In 76 such layers a second search moved it by a mean 22% (0.24 eV) in r²SCAN+rVV10, and by up to 2 eV, with a change of sign. It moved 78 plain overlayers' shifts by a mean 4%, and seven of those by 0.05 to 0.5 eV.", "lowest_structure_in_r²SCAN+rVV10": "Back bonds broken in the cell: 9. Added atoms that lie beneath a neighbour: 0. Atoms other than H, N, O, S and halogens that lie over 1.2 Å from the starting places that they best match: 2 Ge (up to 4.1 Å) and 2 Si (up to 3.9 Å). New bonds among the surface's own atoms: 4 Ge–Ge, 2 Si–Si and 2 Ge–Si.", "reaction_energies_eV (negative is downhill)": [{"reaction": "1/2 F₂(g) → F(surface)", "mean_from_the_starting_surface": {"r²SCAN+rVV10": -4.63, "RPBE": -4.11, "rev-vdW-DF2": -4.35, "HSE06": -4.52}, "methods_on_its_sign": "they agree", "mean_from_4_to_6_in_the_cell": {"r²SCAN+rVV10": -4.53, "RPBE": -4.0, "rev-vdW-DF2": -4.26, "HSE06": -4.41}}, {"reaction": "F(g) → F(surface)", "mean_from_the_starting_surface": {"r²SCAN+rVV10": -5.49, "RPBE": -5.09, "rev-vdW-DF2": -5.52, "HSE06": -5.29}, "methods_on_its_sign": "they agree"}, {"reaction": "HF(g) → F(surface) + 1/2 H₂(g)", "mean_from_the_starting_surface": {"r²SCAN+rVV10": -1.81, "RPBE": -1.41, "rev-vdW-DF2": -1.64, "HSE06": -1.61}, "methods_on_its_sign": "they agree"}], "taking_off_an_atom": {"about": "The energy to take one atom of the surface into the gas, alone or with ligands from within 5 Å. PET-MAD-S ranked up to 12 unlike atoms that have enough within that reach, mostly with only their own and the nearest others, and DFT relaxed what the easiest of those left behind. That had no further search, so each value is an upper bound on its reaction's energy in this cell. A lone atom was taken from a modified site. Bonds and moves are net changes, since a like atom can drop into the hole. Only these products were tried.", "from_this_surface": [{"leaves_as": "SiF₂(g)", "its_unpaired_electrons_in_r²SCAN+rVV10": 0, "energy_eV": {"r²SCAN+rVV10": 3.29, "RPBE": 2.02, "rev-vdW-DF2": 2.59, "HSE06": 2.88}, "methods_on_the_sign": "they agree", "bonds_cut": {"Si–Si": 1, "Ge–Si": 1}, "its_ligands": "It had 2 of its 2 ligands already.", "atoms_tried": 10, "largest_move_of_the_rest_Å": 1.44, "with_the_rest_in_its_lowest_known_form": {"about": "Another calculation reached a lower structure of the remaining atoms, from another starting surface on the same held atoms. Getting there from this one may take several hops, which weren't calculated.", "energy_eV": {"r²SCAN+rVV10": 3.15, "RPBE": 2.24, "rev-vdW-DF2": 2.71, "HSE06": 3.02}}}, {"leaves_as": "SiF₄(g)", "its_unpaired_electrons_in_r²SCAN+rVV10": 0, "energy_eV": {"r²SCAN+rVV10": 2.74, "RPBE": 1.7, "rev-vdW-DF2": 2.31, "HSE06": 2.45}, "methods_on_the_sign": "they agree", "bonds_cut": {"Si–Si": 1, "Ge–Si": 1, "Si–F": 2}, "its_ligands": "It had 2 of its 4 ligands, and took 2 from other atoms.", "atoms_tried": 5, "largest_move_of_the_rest_Å": 1.38}, {"leaves_as": "GeF₄(g)", "its_unpaired_electrons_in_r²SCAN+rVV10": 0, "energy_eV": {"r²SCAN+rVV10": 7.35, "RPBE": 6.14, "rev-vdW-DF2": 6.94, "HSE06": 7.08}, "methods_on_the_sign": "they agree", "bonds_cut": {"Ge–Ge": 3, "Si–F": 4}, "net_bonds_gained_by_the_rest": {"Ge–Si": 1}, "its_ligands": "It had none of its 4 ligands, and took 4 from other atoms.", "atoms_tried": 4, "largest_move_of_the_rest_Å": 0.96, "doubts": ["Some of these results are doubtful; see the notes after them."], "notes_on_the_results": {"doubts": ["In RPBE the program warned of: uncompensated moments."]}}], "from_the_starting_surface": [{"leaves_as": "Si(g)", "its_unpaired_electrons_in_r²SCAN+rVV10": 2, "energy_eV": {"r²SCAN+rVV10": 5.72, "RPBE": 4.77, "rev-vdW-DF2": 5.21, "HSE06": 5.53}, "methods_on_the_sign": "they agree", "bonds_cut": {"Ge–Si": 3}, "atoms_tried": 8, "largest_move_of_the_rest_Å": 0.72}, {"leaves_as": "Ge(g)", "its_unpaired_electrons_in_r²SCAN+rVV10": 2, "energy_eV": {"r²SCAN+rVV10": 5.24, "RPBE": 4.19, "rev-vdW-DF2": 4.74, "HSE06": 4.98}, "methods_on_the_sign": "they agree", "bonds_cut": {"Ge–Ge": 3, "Ge–Si": 1}, "net_bonds_gained_by_the_rest": {"Ge–Si": 1}, "atoms_tried": 8, "largest_move_of_the_rest_Å": 2.6}]}, "the_modified_layer": {"about": "All in r²SCAN+rVV10, as means over each group. For the surface's own atoms, two numbers are the values before and after the modification. Bonds are judged by distance. A back bond joins two of the starting surface's atoms, other than H and terminal groups, and counts as broken once it's 25% longer or another atom has gone into it. ICOHP (more negative for a stronger covalent bond, and not a bond energy) and the bond order ICOBI come from our DFT code's own, still provisional projection, and compare only between bonds of the same elements. Bader's charges are left out where their basins are in doubt. Löwdin's depend on the projection, and show only trends.", "added_atoms": [{"atoms": "6 F, bonded to 1 Si", "height_over_those_Å": 1.34, "Bader_charge_e": -0.88, "Löwdin_charge_e": -0.46, "F–Si": {"length_Å": 1.611, "range_Å": [1.59, 1.65], "ICOHP_eV": -8.03, "ICOBI": 0.65}}], "lowest_and_highest_added_atom_over_the_starting_top_Å": [0.37, 1.08], "mean_distance_to_the_nearest_like_added_atom_Å": {"F": 3.13}, "the_surface's_atoms": [{"atoms": "4 Si, bonded to 1 F of the added atoms", "rise_Å": 0.61, "Bader_charge_e": [0.08, 1.0], "change_of_Löwdin_charge_e": 0.48, "back_bonds_an_atom": {"before": 3.2, "kept": 1.8, "broken": 1.5, "new": {"Si": 0.8, "Ge": 0.5}}, "kept_back_bonds": {"to": "Ge, Si", "length_Å": [2.358, 2.396], "ICOHP_eV": [-5.71, -5.45], "ICOBI": [0.981, 0.871]}}, {"atoms": "1 Si, bonded to 2 F of the added atoms", "rise_Å": 0.47, "Bader_charge_e": [0.02, 1.54], "change_of_Löwdin_charge_e": 0.94, "back_bonds_an_atom": {"before": 3.0, "kept": 2.0, "broken": 1.0}, "kept_back_bonds": {"to": "Ge, Si", "length_Å": [2.342, 2.362], "ICOHP_eV": [-5.86, -5.85], "ICOBI": [0.985, 0.88]}}], "broken_back_bonds_in_the_cell": 9}, "levels_eV": {"about": "The edges are the highest filled and lowest empty levels on the mesh, from the vacuum over the top face. The whole slab's are often states of its untreated back, so the upper half's take only levels with a third or more of their weight above about the starting slab's middle, and can jump by 1 eV or more as a level crosses that share. They are a thin slab's, which may be surface states, and aren't the bulk's ionisation energy or electron affinity.", "edges": {"r²SCAN+rVV10": {"before": {"whole_slab": [-5.28, -4.82], "upper_half": [-5.28, -4.82]}, "after": {"whole_slab": [-5.89, -5.07], "upper_half": [-5.89, -5.07]}}, "HSE06": {"before": {"whole_slab": [-5.42, -4.61], "upper_half": [-5.42, -4.61]}, "after": {"whole_slab": [-6.14, -4.91], "upper_half": [-6.14, -4.91]}}}, "rise_of_the_vacuum_level_over_the_held_atoms'_potential": {"r²SCAN+rVV10": 0.63, "RPBE": 0.65, "rev-vdW-DF2": 0.67, "HSE06": 0.73}}, "other_structures": {"others_that_r²SCAN+rVV10_relaxed_to_within_0.01_to_0.2_eV_a_cell": 3, "some_with_other_sites_or_bonds (which needn't be the next lowest)": [{"r²SCAN+rVV10_energy_above_this_one_eV_a_cell": 0.07, "added_atoms": "6 F bonded to 1 Si. Broken bonds of the surface's own: 10. New ones: 9."}, {"r²SCAN+rVV10_energy_above_this_one_eV_a_cell": 0.83, "added_atoms": "6 F bonded to 1 Si. Broken bonds of the surface's own: 5. New ones: 3."}, {"r²SCAN+rVV10_energy_above_this_one_eV_a_cell": 1.39, "added_atoms": "4 F bonded to 1 Si; 2 F bonded to 1 Ge. Broken bonds of the surface's own: 0."}]}, "structure": {"about": "Relaxed in r²SCAN+rVV10, in Cartesian Å, and without its 48 deepest atoms.", "cell": [[11.067, 0.0, 0.0], [0.0, 11.067, 0.0], [0.0, 0.0, 29.0]], "added": ["F 8.38 8.04 12.62", "F 10.89 5.63 12.61", "F 0.26 11.00 12.58", "F 2.69 8.53 12.58", "F 6.07 10.36 12.29", "F 4.30 1.07 11.91"], "others": ["Ge 7.96 3.17 11.58", "Ge 2.59 2.72 11.57", "Si 5.37 0.10 11.11", "Si 8.80 7.72 11.11", "Si 10.53 6.02 11.09", "Si 2.27 8.86 11.07", "Si 0.56 10.59 11.06", "Ge 6.23 4.80 10.78", "Ge 6.94 1.50 10.00", "Ge 4.07 3.99 9.99", "Ge 9.73 9.62 9.97", "Ge 1.32 6.98 9.94", "Ge 9.59 4.16 9.90", "Si 1.47 1.34 9.85", "Si 7.00 6.87 9.84", "Si 4.08 9.70 9.81", "Ge 8.32 0.02 8.62", "Si 5.54 8.28 8.59", "Ge 2.73 5.50 8.59", "Si 0.02 2.76 8.58", "Ge 5.53 2.73 8.43", "Si 2.79 0.03 8.40", "Ge 11.06 8.32 8.38", "Si 8.32 5.52 8.38"]}, "beyond_DFT": {"method": "The RPA is exact exchange and the random-phase approximation's correlation on PBEsol's orbitals, in our DFT code, as single points without spin on the r²SCAN+rVV10 structures, and rSE adds renormalised single excitations. The slabs have one shifted k-point, or 2×2 where that needed a large correction, and 10 Å or more of vacuum, and the response a cutoff of 200 eV, with our DFT code's own corrections for the mesh and that cutoff. A 2×2 mesh moved three such energies by at most 2%, and six with large corrections by 1 to 22% (about 0.02 eV at most). 400 eV moved three on Si(100) by about 1%. These values haven't been checked against measurements.", "k_mesh": "1×1", "reaction": "1/2 F₂(g) → F(surface)", "mean_from_the_starting_surface_eV": {"RPA": -4.42, "RPA+rSE": -4.59}}, "run_times": ["r²SCAN+rVV10 relaxation of the starting surface in our DFT code, with other functionals' single points (72 atoms): 2,432 s on 16 vCPUs (Intel Xeon).", "r²SCAN+rVV10 relaxations of a gas in our DFT code, with other functionals' single points, 9 runs (1 to 5 atoms): 29 to 1,851 s each on 8 vCPUs (AMD EPYC).", "relaxations with the treatment undone, on the learned potential PET-MAD-S (1.6): 43 s on 16 vCPUs (AMD EPYC 9755).", "r²SCAN+rVV10 relaxations of the surfaces that products leave behind, in our DFT code, with other functionals' single points (71 atoms): 6,464 s on 16 vCPUs (AMD EPYC).", "HSE06 single points in our DFT code, from r²SCAN+rVV10's states (71 atoms): 4,249 s on 32 vCPUs (AMD EPYC 9755).", "basin hopping on the learned potentials PET-MAD-XS and PET-MAD-S (1.6), 4 runs (78 atoms): 825 to 1,786 s each on 16 vCPUs (AMD EPYC, Intel Xeon).", "random changes to structures, with no calculation, 2 runs: 4 to 6 s each on 4 vCPUs (AMD EPYC, Intel Xeon).", "relaxations with a learned potential, and not DFT, 7 runs (78 atoms): 1 to 29 s each on one shared H100.", "r²SCAN+rVV10 relaxations of a coverage's candidates in our DFT code, with other functionals' single points, 3 runs (78 atoms): 1,293 to 10,494 s each on 16 vCPUs (AMD EPYC 9755, Intel Xeon 6975P-C).", "r²SCAN+rVV10 relaxations of the surfaces that products leave behind, in our DFT code, with other functionals' single points (73 atoms): 10,157 s on 32 vCPUs (AMD EPYC 9755).", "HSE06 single points in our DFT code, from r²SCAN+rVV10's states (78 atoms): 110 s on one H100.", "a look for atoms to remove, on the learned potential PET-MAD-S (1.6): 53 s on 32 vCPUs (AMD EPYC 9755).", "the RPA on PBEsol's orbitals, in our DFT code, 3 runs (2 to 78 atoms): 12 to 56 s each on one H100."]}